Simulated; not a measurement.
{"formula": "Ca3SiO5", "space_group": "R3m", "property": "large polarons", "method": {"name": "r²SCAN, by Fröhlich's model and Feynman's solution of it, from the band masses, the Born charges and the vibrations at Γ", "program": "dft", "known_error": "In our tests on six simple semiconductors and halides, the electrons' coupling lay within 20% of the value that follows from measurements in five (listed by Devreese, arXiv:cond-mat/0004497) and was half of it in CuCl (whose measured phonon we took from memory), and holes, edges of d or f bands and compounds of Pb, Bi or Po weren't tested."}, "notes": ["Masses are in electron masses, at the polar phonons' energy from each band edge, and α is the Fröhlich coupling. The model leaves out short-range forces, which can trap a carrier whatever its α.", "The remaining notes are on the crystal's structure and ground state.", "The gap in r²SCAN is typically 20 to 30% too narrow, by our tests."], "values": {"electron_frohlich_coupling": 2.32, "electron_polaron_binding_meV": 156, "electron_polaron_mass_m_e": 0.79, "hole_frohlich_coupling": 7.21, "hole_polaron_binding_meV": null, "hole_polaron_mass_m_e": null, "mean_longitudinal_polar_phonon_meV": 65}, "structure": {"cell": {"a": 7.119, "c": 25.142}, "sites": [["Ca", "9b", 0.1504, 0.8496, 0], ["Ca", "9b", 0.1663, 0.8337, 0.7769], ["Ca", "9b", 0.1829, 0.8171, 0.5547], ["Si", "3a", 0, 0, 0.2239], ["Si", "3a", 0, 0, 0.4379], ["Si", "3a", 0, 0, 0.6587], ["O", "3a", 0, 0, 0.059], ["O", "3a", 0, 0, 0.1595], ["O", "3a", 0, 0, 0.3721], ["O", "3a", 0, 0, 0.5928], ["O", "3a", 0, 0, 0.8294], ["O", "3a", 0, 0, 0.945], ["O", "9b", 0.1239, 0.8761, 0.6816], ["O", "9b", 0.125, 0.875, 0.4599], ["O", "9b", 0.208, 0.792, 0.9109]], "relaxed_in": "r²SCAN", "starting_structure": "a calculated one from the Materials Project"}, "ground_state": {"method": "r²SCAN", "program": "dft", "energy_above_hull_meV_per_atom": 52, "magnetic_order": "none"}, "notes_on_the_results": {"notes": ["ε∞ is 3.04 and ε₀ is 9.55, and 1/ε∞ − 1/ε₀, as a mean over directions, is 0.224. The longitudinal polar modes that screen most lie between 37 and 123 meV. One mean stands for them only roughly.", "Electrons, at Γ: the conductivity mass is 0.50, and α uses ⟨√m⟩² = 0.49. Summed over the polar modes, α is 2.32, and with a mean phonon of 65 meV the length √(ħ/2mω) is 10.9 Å. The polaron is bound by 156 meV, and its mass is 0.79.", "Holes, at Γ: the conductivity mass is 4.0, and α uses ⟨√m⟩² = 4.9. Summed over the polar modes, α is 7.21, and with a mean phonon of 66 meV the length √(ħ/2mω) is 3.4 Å. The polaron is bound by 557 meV, and its mass is 160. With the band's anisotropy, the coupling adds to the polaron's mass, to first order, as α = 11.29 would in a round band. By direction and band, the masses run from about 1.0 to 13 or more, so one mass stands for them only roughly. The polaron's binding and mass count as no value, since so strongly coupled a carrier may well trap itself and hop, which a large polaron's model doesn't describe. Many carriers would lie further from the edge than the band was followed, so the conductivity mass and the polaron's mass are rough.", "Each band within 0.12 eV of an edge is calculated out to 0.4 Å⁻¹ from it, and interpolated smoothly between the calculated directions. The conductivity mass is from the carriers' mean squared speed in those bands, by Boltzmann's weights. Their kT is set to two fifths of the phonons' energy, so that a parabolic band's current would be carried at that energy.", "For the coupling and the range of masses, a band is taken as a parabola in each direction, which understates α and the polaron's mass where it flattens further out. Where it doesn't reach the phonons' energy, the parabola is fitted where it comes nearest to that, and is rough. In the coupling, a split-off band counts by its Boltzmann factor at 300 K, or is left out if it's over 0.04 eV away and flat in some direction. A polaron's mass is the conductivity mass times the factor that Feynman's whole solution gives for the ellipsoid that best fits its band.", "The remaining notes are on the crystal's structure and ground state.", "Another structure of this formula, one from the Materials Project in space group P-1, lies 36 meV per atom below the crystal."]}, "run_times": {"this_property": ["r²SCAN DFPT Γ-point phonons, permittivity and Born charges with their ground state (27 atoms, 25 k-points, 36-point k-mesh for the field's response in a reduced basis): 21 min on 16 vCPUs (Intel Xeon).", "r²SCAN single point with band energies (27 atoms, 25 k-points, bands at 56 k-points): 25 s on 16 vCPUs (Intel Xeon).", "Together these used 5.6 vCPU-hours."]}}